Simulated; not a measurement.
{"formula": "Si3N4", "space_group": "P6_3/m", "property": "a dopant's or impurity's charge states, levels and formation energy", "of": {"defect": "Er on Si's site"}, "series": ["Guests on Si's site in Si3N4 (P6_3/m)", "Er on Si's site in different crystals"], "results": {"r²SCAN": {"method": {"name": "r²SCAN supercell at one k-point, searched from several starting structures in PBEsol, corrected for its size, and set against HSE06's band edges, with the energies of the states that are stable or nearly so from a larger supercell of 168 atoms, with the 4f electrons of Er held in the core, as many as Er³⁺ has", "program": "VASP 6.6.1 for the supercells and the alignment of the band edges, and our DFT code for the host's permittivities, gap in HSE06 and competing phases, with our own scripts for the search, the relaxations and the size correction", "known_error": "As it's run here, 23 levels of single acceptors were 0.20 eV from measured ones on average, or 48% of their mean depth, and mostly too deep. It gave no value for 1 more, which may be the harder ones. The tests of the method as it's run here weren't blind: the calculation, and our rules for which values count, were refined after results on those cases had been seen, though nothing was fitted to them. With earlier builds and no larger supercell, a blind test missed our pass mark on 15 acceptors, whose depths were 0.20 eV from measured ones on average (75% of the mean depth), and mostly too large. Any level at which the 4f shell of Er gains or loses an electron is missing, and so is any charge that needs one. Formation energies were checked only for 8 interstitial 3d metals in Si, and were 0.43 eV (16%) from measured ones on average, and mostly too low.", "formation_energies": "They are VASP's, all raised by 0.27 eV, which is our DFT code's difference from it on single points at a charge of −1, each with its own elements. That is because VASP's PAW files here are lighter."}, "values": {"host_band_gap_in_HSE06_eV": 5.77, "stable_charges": [0, -1], "further_charges_may_be_stable": true, "transition_levels": [{"charges": "0/-1", "above_valence_band_eV": 0.68, "below_conduction_band_eV": 5.08}], "formation_energy_with_fermi_level_at_valence_band_top_eV": {"0": 5.14, "-1": 5.82}, "formation_energy_with_fermi_level_in_mid_gap_eV": 2.94, "growth_for_these_energies": {"favours_the_defect": "most", "chemical_potentials_from_elements_at_0_K_eV": {"Er": -3.07, "Si": -1.6}, "in_equilibrium_with": ["N₂ gas at 1000 K and 1 bar", "solid Er₃Si₆N₁₁ (structure by analogy)"]}, "unpaired_electrons_outside_4f_shells": {"0": 1, "-1": 0}, "capture_of_a_carrier": {"charge_before": 0, "captures": "electron", "zero_phonon_line_eV": 5.08, "relaxation_energy_eV": 2.16, "mean_phonon_energy_meV": null, "huang_rhys_factor": null, "classical_barrier_to_nonradiative_capture_eV": null, "emission_peak_if_radiative_eV": 2.93, "emission_width_at_300_K_eV": null}}, "bader_charges": {"method": "Bader's partition of r²SCAN's density in our DFT code, on VASP's structures and spins, in units of e. They are usually much smaller than formal charges.", "by_the_cell's_charge": {"+2": {"guest": 2.05, "atom_that_it_replaces": 3.22, "nearest_neighbours": [{"element": "N", "count": 4, "mean_charge": -2.17, "in_the_perfect_crystal": -2.41}]}, "+1": {"guest": 2.03, "atom_that_it_replaces": 3.22, "nearest_neighbours": [{"element": "N", "count": 4, "mean_charge": -2.28, "in_the_perfect_crystal": -2.41}]}, "0": {"guest": 2.01, "atom_that_it_replaces": 3.22, "nearest_neighbours": [{"element": "N", "count": 4, "mean_charge": -2.29, "in_the_perfect_crystal": -2.41}]}, "−1": {"guest": 1.95, "atom_that_it_replaces": 3.22, "nearest_neighbours": [{"element": "N", "count": 4, "mean_charge": -2.29, "in_the_perfect_crystal": -2.41}]}}}, "second_code": {"method": "Our DFT code repeated the stable states in r²SCAN as single points on VASP's structures and spins, with its own PAW files and its own energies of the elements. It then searched each for a lower electronic state, with the spin free and the atoms held. The structures, the band edges, any change in a larger supercell and any hydrogen-like estimate are taken from the first calculation, so those aren't checked.", "levels_above_valence_band": {"(0/−1)": {"VASP_eV": 0.68, "dft_eV": 0.72, "difference_as_percent_of_the_gap": 0.6}}, "formation_energy_from_the_elements_in_mid_gap": {"VASP_eV": 1.2, "dft_eV": 1.47, "difference_as_percent": 22.7}, "search_by_charge": {"+2": "It found no state more than 0.05 eV lower.", "+1": "It found no state more than 0.05 eV lower.", "0": "It found no state more than 0.05 eV lower.", "−1": "It found no state more than 0.05 eV lower."}}, "g0w0": {"method": "Our DFT code ran G₀W₀ from r²SCAN, without spin–orbit coupling, on the host's own cell, with a k-mesh of 5×2×2, and on the defect's closed shells, with the supercell's 84 sites and one k-point. A closed shell's quasiparticle gives the level with the atoms held, and our own code corrects that for the cell's size, taking its charge as a point. VASP's energy of the relaxation that follows is added where an electron leaves, and subtracted where one arrives. A level that takes several electrons at once is the mean of its steps. These levels weren't converged in the cell's size or checked against measurements, and a d or f level can depend strongly on the functional from which G₀W₀ starts.", "host's_gap_eV": 6.63, "levels": {"(0/−1)": {"r²SCAN's_level_as_percent_of_HSE06's_gap": 12, "G₀W₀'s_level_above_its_valence_band_eV": 0.54, "as_percent_of_its_gap": 8, "steps": [{"from_charge": -1, "to_charge": 0, "G₀W₀'s_level_with_the_atoms_held_eV": 0.42, "r²SCAN's_relaxation_energy_eV": 0.24, "change_in_a_larger_supercell_eV": -0.12}]}}}}, "HSE06": {"method": {"name": "HSE06 supercell at one k-point, with the atoms relaxed from where r²SCAN left them after a search in PBEsol, and corrected for its size, with r²SCAN's changes of energy in a larger supercell of 168 atoms, with the 4f electrons of Er held in the core, as many as Er³⁺ has", "program": "Our DFT code, after the semilocal runs in VASP 6.6.1, with our own scripts for the search, the relaxations and the size correction", "known_error": "As it's run here, 22 levels of single acceptors were 0.12 eV from measured ones on average, or 29% of their mean depth. It gave no value for 2 more, which may be the harder ones. The tests of the method as it's run here weren't blind: the calculation, and our rules for which values count, were refined after results on those cases had been seen, though nothing was fitted to them. Any level at which the 4f shell of Er gains or loses an electron is missing, and so is any charge that needs one."}, "values": {"host_band_gap_eV": 5.77, "stable_charges": null, "transition_levels": [{"charges": "+1/0", "above_valence_band_eV": null, "below_conduction_band_eV": null}, {"charges": "0/-1", "above_valence_band_eV": 0.5, "below_conduction_band_eV": 5.27}], "capture_of_a_carrier": {"charge_before": 0, "captures": "electron", "zero_phonon_line_eV": 5.27, "relaxation_energy_eV": 2.16, "mean_phonon_energy_meV": null, "huang_rhys_factor": null, "classical_barrier_to_nonradiative_capture_eV": null, "emission_peak_if_radiative_eV": 3.11, "emission_width_at_300_K_eV": null}}}, "DD-RSH-CAM": {"method": {"name": "DD-RSH-CAM supercell at one k-point, with the atoms relaxed from where r²SCAN left them after a search in PBEsol, and corrected for its size, with r²SCAN's changes of energy in a larger supercell of 168 atoms, with the 4f electrons of Er held in the core, as many as Er³⁺ has", "program": "Our DFT code, after the semilocal runs in VASP 6.6.1, with our own scripts for the search, the relaxations and the size correction", "known_error": "As it's run here, 20 levels of single acceptors were 0.53 eV from measured ones on average, or 122% of their mean depth, and mostly too deep. We count that as a miss. It gave no value for 4 more, which may be the harder ones. The tests of the method as it's run here weren't blind: the calculation, and our rules for which values count, were refined after results on those cases had been seen, though nothing was fitted to them. Any level at which the 4f shell of Er gains or loses an electron is missing, and so is any charge that needs one."}, "values": {"host_band_gap_eV": 6.87, "stable_charges": null, "transition_levels": [{"charges": "+1/0", "above_valence_band_eV": null, "below_conduction_band_eV": null}, {"charges": "0/-1", "above_valence_band_eV": 1.12, "below_conduction_band_eV": 5.76}], "capture_of_a_carrier": {"charge_before": 0, "captures": "electron", "zero_phonon_line_eV": 5.76, "relaxation_energy_eV": 2.41, "mean_phonon_energy_meV": null, "huang_rhys_factor": null, "classical_barrier_to_nonradiative_capture_eV": null, "emission_peak_if_radiative_eV": 3.35, "emission_width_at_300_K_eV": null}}}}, "agreement": "This defect has no settled list of stable charges in HSE06 or DD-RSH-CAM, so the functionals aren't compared on those, or on whether it has donor or acceptor levels. The one level that can be compared is (0/−1): r²SCAN, HSE06 and DD-RSH-CAM put it 12%, 9% and 16% of the way up their gaps, and differ by 7% of the gap. Levels that aren't settled in HSE06 and DD-RSH-CAM are left out of this comparison, and may differ more. These results aren't independent: the hybrids start from r²SCAN's structures and spins, or from each other's, and try no other charge, and r²SCAN takes HSE06's band edges.", "formation_energy_from_the_elements_in_mid_gap": {"about": "The guest comes from its element at 0 K, and any atom that it replaces returns to its own, so no compound limits their chemical potentials. The Fermi level is in the middle of HSE06's gap, and each method has its own lowest charge there. The elements have r²SCAN's structures and magnetic orders in each method, but for weak moments and moves worth under 0.05 eV, and any change that r²SCAN found in a larger supercell is added in each. Unless it's noted otherwise, the r²SCAN and rev-vdW-DF2 values are VASP's, shifted by our DFT code's difference from it on single points in r²SCAN. The HSE06 value comes from the same code and supercells as its levels, with no dispersion forces. The rev-vdW-DF2 value comes from single points in VASP on r²SCAN's structures and spins, at each charge within 0.5 eV of the lowest in r²SCAN. HSE06's and rev-vdW-DF2's formation energies haven't been checked against measurements. The shift of VASP's values is 0.27 eV upwards. The 4f electrons of Er are held in the core, in the metal too, which may move all these values alike by some tenths of an eV.", "r²SCAN": {"program": "VASP, shifted towards our DFT code", "charge": -1, "energy_eV": 1.47}, "HSE06": {"program": "our DFT code", "charge": -1, "energy_eV": 1.55, "by_charge_with_fermi_level_at_valence_band_top_eV": {"0": 3.93, "−1": 4.43}}, "rev-vdW-DF2": {"program": "VASP, shifted towards our DFT code", "charge": -1, "energy_eV": 1.72}, "agreement": {"on_the_sign": "they agree", "spread_eV": 0.25, "spread_as_percent_of_the_mean_size": 16}}, "explaining_quantities": {"about": "These are for the first supercell, and the charges that came out stable, except those whose energy is only an estimate. Each functional relaxes from the last one's structure, and stops once it's predicted to gain under 8 meV more (16 in r²SCAN, after its first step), so distances may be a few hundredths of an Å off its own minimum, or still the last one's. One k-point can split bonds that should be equal, by as much as 6% for a soft centre in a narrow gap, and so a splitting of that size doesn't show a real distortion. A guest's move off its site may be false too. Orbitals are Kohn–Sham ones at the supercell's one k-point, which misses the band edges, and count from that functional's own valence-band top with no correction for the cell's charge, so they aren't transition levels. The nearest atoms needn't all be bonded.", "host_band_edges_on_r²SCAN's_structure_with_the_mean_potentials_aligned": {"r²SCAN": {"valence_band_top_eV": 0.0, "conduction_band_bottom_eV": 4.98}, "HSE06": {"valence_band_top_eV": -0.69, "conduction_band_bottom_eV": 5.08}}, "host_static_permittivity_in_r²SCAN_principal_values": [7.8, 7.8, 7.8], "r²SCAN": {"moments_and_shares": "within VASP's atomic spheres", "nearest_atoms_of_the_replaced_atom_Å": {"N": [1.73, 1.73, 1.74, 1.74]}, "by_charge": {"+2": {"is_settled": false, "nearest_atoms_Å": {"N": [2.18, 2.27, 2.29, 2.42]}, "guest_off_its_site_Å": 2.19, "largest_move_of_a_host_atom_Å": 0.34, "the_cell's_moment_μB": 3, "moment_on_the_guest_μB": -0.03, "highest_filled_orbital": {"eV": -0.29, "percent_on_the_guest": 4}, "lowest_empty_orbital": {"eV": 0.05, "percent_on_the_guest": 2}}, "+1": {"is_settled": false, "nearest_atoms_Å": {"N": [2.17, 2.22, 2.22, 2.41]}, "guest_off_its_site_Å": 2.07, "largest_move_of_a_host_atom_Å": 0.31, "the_cell's_moment_μB": 2, "moment_on_the_guest_μB": 0.0, "highest_filled_orbital": {"eV": -0.08, "percent_on_the_guest": 2}, "lowest_empty_orbital": {"eV": 0.52, "percent_on_the_guest": 0}}, "0": {"nearest_atoms_Å": {"N": [2.17, 2.21, 2.21, 2.41]}, "guest_off_its_site_Å": 2.09, "largest_move_of_a_host_atom_Å": 0.35, "the_cell's_moment_μB": 1, "moment_on_the_guest_μB": 0.0, "highest_filled_orbital": {"eV": 0.16, "percent_on_the_guest": 1}, "lowest_empty_orbital": {"eV": 1.51, "percent_on_the_guest": 0}}, "-1": {"nearest_atoms_Å": {"N": [2.08, 2.09, 2.09, 2.1]}, "guest_off_its_site_Å": 0.18, "largest_move_of_a_host_atom_Å": 0.43, "the_cell's_moment_μB": 0, "highest_filled_orbital": {"eV": -0.03, "percent_on_the_guest": 6}, "lowest_empty_orbital": {"eV": 5.12, "percent_on_the_guest": 35}}}}, "HSE06": {"moments_and_shares": "Hirshfeld's and Voronoi's, in our DFT code", "nearest_atoms_of_the_replaced_atom_Å": {"N": [1.73, 1.73, 1.74, 1.74]}, "by_charge": {"+1": {"is_settled": false, "nearest_atoms_Å": {"N": [2.19, 2.24, 2.24, 2.42]}, "guest_off_its_site_Å": 2.1, "largest_move_of_a_host_atom_Å": 0.31, "the_cell's_moment_μB": 2, "moment_on_the_guest_μB": 0.0, "highest_filled_orbital": {"eV": -0.05, "percent_on_the_guest": 1}, "lowest_empty_orbital": {"eV": 1.5, "percent_on_the_guest": 0}}, "0": {"is_settled": false, "nearest_atoms_Å": {"N": [2.18, 2.23, 2.23, 2.42]}, "guest_off_its_site_Å": 2.1, "largest_move_of_a_host_atom_Å": 0.34, "the_cell's_moment_μB": 1, "moment_on_the_guest_μB": 0.0, "highest_filled_orbital": {"eV": 0.02, "percent_on_the_guest": 0}, "lowest_empty_orbital": {"eV": 2.45, "percent_on_the_guest": 0}}, "-1": {"is_settled": false, "nearest_atoms_Å": {"N": [2.09, 2.09, 2.1, 2.11]}, "guest_off_its_site_Å": 0.18, "largest_move_of_a_host_atom_Å": 0.44, "the_cell's_moment_μB": 0, "highest_filled_orbital": {"eV": -0.07, "percent_on_the_guest": 1}, "lowest_empty_orbital": {"eV": 5.93, "percent_on_the_guest": 10}}}}, "DD-RSH-CAM": {"moments_and_shares": "Hirshfeld's and Voronoi's, in our DFT code", "nearest_atoms_of_the_replaced_atom_Å": {"N": [1.73, 1.74, 1.74, 1.74]}, "by_charge": {"+2": {"is_settled": false, "nearest_atoms_Å": {"N": [2.2, 2.26, 2.41, 2.42, 2.71]}, "guest_off_its_site_Å": 2.24, "largest_move_of_a_host_atom_Å": 0.39, "the_cell's_moment_μB": 3, "moment_on_the_guest_μB": 0.01, "highest_filled_orbital": {"eV": -0.26, "percent_on_the_guest": 1}, "lowest_empty_orbital": {"eV": 2.68, "percent_on_the_guest": 1}}, "+1": {"is_settled": false, "nearest_atoms_Å": {"N": [2.19, 2.24, 2.24, 2.4]}, "guest_off_its_site_Å": 2.09, "largest_move_of_a_host_atom_Å": 0.31, "the_cell's_moment_μB": 2, "moment_on_the_guest_μB": 0.0, "highest_filled_orbital": {"eV": -0.09, "percent_on_the_guest": 1}, "lowest_empty_orbital": {"eV": 2.93, "percent_on_the_guest": 0}}, "0": {"is_settled": false, "nearest_atoms_Å": {"N": [2.18, 2.24, 2.24, 2.41]}, "guest_off_its_site_Å": 2.08, "largest_move_of_a_host_atom_Å": 0.35, "the_cell's_moment_μB": 1, "moment_on_the_guest_μB": 0.0, "highest_filled_orbital": {"eV": 0.0, "percent_on_the_guest": 0}, "lowest_empty_orbital": {"eV": 3.95, "percent_on_the_guest": 0}}, "-1": {"is_settled": false, "nearest_atoms_Å": {"N": [2.1, 2.1, 2.1, 2.11]}, "guest_off_its_site_Å": 0.17, "largest_move_of_a_host_atom_Å": 0.44, "the_cell's_moment_μB": 0, "highest_filled_orbital": {"eV": -0.06, "percent_on_the_guest": 1}, "lowest_empty_orbital": {"eV": 7.03, "percent_on_the_guest": 10}}}}}, "structure": {"host": {"relaxed_in": "r²SCAN", "relaxed_by": "our DFT code", "cell": {"a": 7.606, "c": 2.906}, "sites": [["Si", "6h", 0.1754, 0.406, 0.25], ["N", "2c", "1/3", "2/3", 0.25], ["N", "6h", 0.3303, 0.2991, 0.25]], "starting_structure": "a measured one from the Crystallography Open Database"}, "defect_in_r²SCAN": {"supercell_vectors_Å": [[3.803, -6.587, 5.812], [-7.606, 0.0, 5.812], [-3.803, -6.587, -5.812]], "the_16_nearest_atoms_from_the_guest_by_charge_Å": {"+2, not settled": [["N", 1.57, 1.51, 0.03], ["N", -0.97, 1.39, -1.51], ["N", -0.95, 1.36, 1.57], ["N", -2.4, -0.32, 0.02], ["N", 1.03, -2.56, 0.02], ["N", 2.39, -0.67, -1.41], ["N", 2.38, -0.69, 1.49], ["Si", 2.35, 1.11, -1.41], ["Si", -2.49, 0.64, -1.48], ["Si", 2.35, 1.1, 1.46], ["Si", -2.49, 0.64, 1.51], ["Si", 2.54, -1.65, 0.03], ["Si", -2.23, -2.07, 0.01], ["N", -1.31, -2.39, -1.43], ["N", -1.3, -2.39, 1.46], ["Si", 0.27, -3.17, -1.44]], "+1, not settled": [["N", 1.63, 1.43, 0.02], ["N", -0.93, 1.27, 1.56], ["N", -0.96, 1.3, -1.53], ["N", -2.38, -0.42, 0.01], ["N", 1.05, -2.68, 0.02], ["N", 2.41, -0.78, -1.42], ["Si", -2.44, 0.54, -1.5], ["Si", -2.43, 0.54, 1.53], ["Si", 2.38, 1.0, -1.42], ["N", 2.42, -0.8, 1.48], ["Si", 2.39, 0.99, 1.46], ["Si", -2.21, -2.16, 0.01], ["Si", 2.55, -1.75, 0.03], ["N", -1.29, -2.51, -1.44], ["N", -1.29, -2.51, 1.46], ["Si", -0.14, 1.99, -2.81]], "0": [["N", 1.67, 1.39, 0.03], ["N", -0.89, 1.26, 1.58], ["N", -0.92, 1.29, -1.54], ["N", -2.37, -0.41, 0.02], ["N", 1.07, -2.67, 0.02], ["Si", -2.42, 0.54, -1.5], ["Si", -2.41, 0.55, 1.53], ["N", 2.43, -0.79, -1.42], ["Si", 2.41, 1.0, -1.42], ["N", 2.45, -0.79, 1.48], ["Si", 2.41, 0.99, 1.47], ["Si", -2.19, -2.15, 0.01], ["Si", 2.57, -1.75, 0.03], ["N", -1.28, -2.5, -1.43], ["N", -1.27, -2.5, 1.46], ["Si", -0.12, 2.02, -2.81]], "-1": [["N", -0.85, -0.59, 1.81], ["N", -0.85, -0.57, -1.81], ["N", 0.43, 2.05, 0.01], ["N", 1.95, -0.79, -0.01], ["N", -2.33, 1.66, 0.0], ["Si", 0.15, -0.02, -3.0], ["Si", 0.14, -0.06, 3.0], ["Si", -1.01, 2.85, 0.0], ["Si", -2.15, -1.58, 1.53], ["Si", -2.14, -1.58, -1.55], ["N", -2.01, -2.45, -0.01], ["Si", 2.02, 2.48, -0.01], ["Si", 2.65, -1.18, 1.46], ["Si", 2.64, -1.18, -1.47], ["N", 0.35, 1.66, 2.91], ["N", 0.39, 1.7, -2.9]]}}}, "notes": {"on all the methods": ["Charges from +3 to −1 were calculated, in a supercell of 84 atoms whose images lie 9.6 Å apart. There, at one mean-value k-point, away from Γ, VASP relaxed 75 defect structures with PBEsol, and then, with r²SCAN, the best at each charge that the defect held. A relaxation stops, often at its first step in the second functional, once it is predicted to gain under 4 meV more in the first or 8 meV in the second (16 after its first step), and that gain is counted. One that runs out of steps may have up to 50 meV left. The size correction (after Kumagai and Oba) uses a static permittivity of 7.7 to 7.8 by axis. Of the structures in PBEsol, 40 began from random distortions, at charges of +2, +1, 0 and −1, and one of these came to no usable end. Where PBEsol left other forms near the best there, the lowest few were relaxed in r²SCAN too. Last, two in PBEsol began from the best structure of a nearby charge. That stage found no clearly lower state that is counted.", "The 4f electrons of Er are held in the core, so any band edge, level or trapping that they would bring is left out.", "Only the nearest neighbours are listed, so longer bonds may be left out.", "Every value leaves out spin–orbit coupling, which in r²SCAN hardly changes the host's gap.", "The host was relaxed with its symmetry kept. On a coarser k-mesh that both codes took, VASP's gap with the supercell's PAW files differs from our DFT code's in HSE06 by −0.003 eV (−0.1%), and in DD-RSH-CAM by +0.005 eV (+0.1%).", "DD-RSH-CAM's share of exact exchange comes from the electronic permittivity in r²SCAN, and wasn't made self-consistent. Fitted to the screening in the random-phase approximation on r²SCAN's bands, its inverse range is 1.46 Å⁻¹.", "The search can still miss a lower structure. In 91 settled defects of a random sample, twelve further random starting structures at each charge that they held lowered the least energy at some Fermi level by over 0.1 eV in 11, in r²SCAN's first supercell. The median of those falls was 0.4 eV (17% of the gap), and the largest 1.9 eV. Counting unstable charges too, 27 of 424 states fell by over 0.1 eV. This record's values include no such further random structures.", "To scale any error here, 0.1 eV is 1.7% of this crystal's gap in HSE06. The tests and other runs of ours that the methods' notes cite mostly used earlier builds of the programs."], "on r²SCAN": ["Aligned by the mean electrostatic potential, HSE06's valence-band top lies 0.69 eV below r²SCAN's, and its conduction-band bottom 0.10 eV above r²SCAN's, whose gap is 4.98 eV with the supercell's settings. Unless it is said below, a deep level stays put while those edges move, so its depth changes by that edge's shift.", "With r²SCAN, VASP also relaxed the states that are stable or nearly so in a larger supercell, of 168 atoms whose images lie 13.2 Å apart, and corrected them likewise. That changed their energies by +0.11 eV at +1, +0.05 eV at 0 and −0.07 eV at −1. One more state was run in that cell, but at a charge of +2, a carrier that was held in the first cell didn't stay localised there by our test, which can be too strict, so its energy is less sure. The results include those changes, while the structures and the relaxation that follows a capture are the first cell's. Any other charge takes the change of the nearest one that was repeated. Counting from the valence-band top, the first cell alone gave (+2/+1) at 0.08 eV; (+1/0) at 0.62 eV; (0/−1) at 0.81 eV. Not all of that is settled. A still larger cell might move (0/−1) by up to as much again, either way.", "It isn't clear whether one of its orbitals shifts with a band edge from r²SCAN to HSE06, which leaves its level (+2/+1) unsettled.", "At a charge of −1, it has 4 N at 2.09 Å, where Si had 4 N at 1.73 Å. At a charge of 0, with one unpaired electron and 72% of the atoms' spin on one N, it has 4 N at 2.17 to 2.41 Å, where Si had 4 N at 1.73 Å (of which 1 N is now 3.90 Å away), and lies 2.1 Å off the site. At a charge of +1, with two unpaired electrons and 63% of the atoms' spin on one N, it has 4 N at 2.17 to 2.41 Å, where Si had 4 N at 1.73 Å (of which 1 N is now 4.03 Å away), and lies 2.1 Å off the site. At a charge of +2, with three unpaired electrons and 42% of the atoms' spin on one N, it has 4 N at 2.18 to 2.42 Å, where Si had 4 N at 1.73 Å (of which 1 N is now 4.14 Å away), and lies 2.2 Å off the site.", "At a charge of 0 the defect can capture an electron from the conduction-band bottom, which frees 5.08 eV. The atoms then rearrange, by 26.1 amu^½ Å in mass-weighted distance, and give 2.16 eV to phonons, so the emission peaks at 2.93 eV. Of that relaxation, 0.34 eV is the correction for the cell's size, mostly for the ions' polarisation beyond it. The motion and its forces are only those within the cell. An atom moves by 1.5 Å or more, even to the nearest copy of the final structure. Any error in HSE06's gap passes into these energies. So this capture's relaxation probably includes a step from one well to another, which one pair of parabolas doesn't describe, and no phonon energy, Huang–Rhys factor, barrier or width is given. This isn't the light of a transition within Er's own d or f shells, which wasn't calculated. The electron is taken from its band's edge, though by this method it first traps itself in this crystal, by perhaps 0.28 eV, which would lower the zero-phonon line by as much. In our tests of an earlier version of this method in GaN, emission peaks were 0.15 to 0.9 eV too low, or 4 to 26% of its gap.", "At a charge of +2 the last hole lies on the host, is repelled by the defect, and is bound by less than the valence-band top moves from r²SCAN to HSE06, so that charge isn't counted. At a charge of +1, but for the move of the valence-band top to HSE06's, holes are bound hardly more deeply than in the perfect crystal, if at all, and may lie on the host. So that charge isn't counted. Whether a charge more positive than 0 is stable isn't known, since that turns on an energy that this method can't give.", "These numbers aren't settled, and are only for information. With the Fermi level at the valence-band top, the formation energy came out at 6.05 eV at a charge of +3, 4.50 eV at +2 and 4.57 eV at +1. Counted from the valence-band top, the runs put the level (+2/+1) at 0.08 eV and the level (+1/0) at 0.57 eV.", "N₂ is taken as no richer than at 1000 K and 1 bar, and all else is at 0 K.", "The supercell's shape and volume were held, and the strain around this Er reaches its images, so the formation energies may be too high or too low.", "HSE06 often makes so wide a gap too narrow, by a few tenths of an eV or, in the widest, by over 2 eV, so levels may lie further from one edge or both than is given, and one just inside the true gap may be missed. The edges' error also passes into the formation energies of charged states, and of those with a shallow or localised carrier.", "The chemical potentials rest on energies at 0 K in r²SCAN, by our DFT code, of the elements, the host and any competing phases, each relaxed within its symmetry and searched for lower magnetic states in small cells. Those phases were picked from lists of known and predicted crystals by earlier calculations and learned potentials' estimates, so one may have been missed. Unmeasured cells that seem to be only the host with a little of the guest weren't counted.", "The potentials depend on a compound of which our lists have no measured structure. If it isn't really so stable, the defect would usually cost less.", "In our DFT code's runs too the 4f electrons of Er were held in the core, which can put a potential that is counted from the metal some tenths of an eV off.", "At a charge of 0, +1 and +2 it has moved so far that it is really an interstitial beside a vacancy."], "on HSE06": ["Our DFT code then relaxed the perfect cell and five of the defect's structures in HSE06, on the same lattice. The perfect cell's atoms hardly moved. The valence-band top and the gap of 5.77 eV are HSE06's by our DFT code for the crystal's own cell, whose atoms were relaxed likewise, but on a k-mesh and with its symmetry kept. That hardly changed the gap.", "The study in r²SCAN has these doubts. At a charge of +2 the last hole lies on the host, is repelled by the defect, and is bound by less than the valence-band top moves from r²SCAN to HSE06, so that charge isn't counted. At a charge of +1, but for the move of the valence-band top to HSE06's, holes are bound hardly more deeply than in the perfect crystal, if at all, and may lie on the host. So that charge isn't counted. Whether a charge more positive than 0 is stable isn't known, since that turns on an energy that this method can't give. The hybrid started only from its structures, so a level beside a charge of +1 isn't settled here either.", "At each structure's end our DFT code searched for a lower electronic state, with the net spin free. The atoms were held in that search, so it can miss a state that is lower only once they have moved. For the states that count it found none more than 0.03 eV lower.", "With r²SCAN, VASP also relaxed the states that are stable or nearly so in a larger supercell, of 168 atoms whose images lie 13.2 Å apart, and corrected them likewise. That changed their energies by +0.11 eV at +1, +0.05 eV at 0 and −0.07 eV at −1. One more state was run in that cell, but at a charge of +2, a carrier that was held in the first cell didn't stay localised there by our test, which can be too strict, so its energy is less sure. HSE06 wasn't run in that cell, and its energies at those charges are given the same changes. A still larger cell might move a level by up to as much again, either way. Any other charge takes the change of the nearest one that was repeated.", "As the Fermi level rises through the gap, the defect's charge seems to go from +1 to 0, then −1. (+1/0) isn't settled, and came out 0.35 eV above the valence-band top and 5.42 eV below the conduction-band bottom. (0/−1) lies 0.50 eV above the valence-band top and 5.27 eV below the conduction-band bottom.", "Counting from the valence-band top, the study from r²SCAN's energies, in the same gap, has (+2/+1) at 0.08 eV; (+1/0) at 0.57 eV; (0/−1) at 0.68 eV. Not all of that study's levels are settled.", "At a charge of −1, it has 4 N at 2.10 Å, where Si had 4 N at 1.73 Å. At a charge of 0, with one unpaired electron and 68% of the atoms' spin on one N, it has 4 N at 2.18 to 2.42 Å, where Si had 4 N at 1.73 Å (of which 1 N is now 3.89 Å away), and lies 2.1 Å off the site. At a charge of +1, with two unpaired electrons and 66% of the atoms' spin on one N, it has 4 N at 2.19 to 2.42 Å, where Si had 4 N at 1.73 Å (of which 1 N is now 4.07 Å away), and lies 2.1 Å off the site.", "The defect's own relaxation in HSE06 gained 0.05 eV at +3, 0.14 eV at +2, 0.03 eV at +1, 0.01 eV at 0 and 0.00 eV at −1.", "At a charge of 0 the defect can capture an electron from the conduction-band bottom, which frees 5.27 eV. The atoms then rearrange, by 26.4 amu^½ Å in mass-weighted distance, and give 2.16 eV to phonons, so the emission peaks at 3.11 eV. Of that relaxation, 0.34 eV is the correction for the cell's size, mostly for the ions' polarisation beyond it. The motion and its forces are only those within the cell. An atom moves by 1.5 Å or more, even to the nearest copy of the final structure. Any error in HSE06's gap passes into these energies. So this capture's relaxation probably includes a step from one well to another, which one pair of parabolas doesn't describe, and no phonon energy, Huang–Rhys factor, barrier or width is given. This isn't the light of a transition within Er's own d or f shells, which wasn't calculated. This hybrid's light, as it's calculated here, wasn't checked against measurement.", "HSE06 often makes so wide a gap too narrow, by a few tenths of an eV or, in the widest, by over 2 eV, so levels may lie further from one edge or both than is given, and one just inside the true gap may be missed.", "The search can miss holes that are trapped on separate anions, and the hybrid was given a further start for them only where its notes say so, on one choice of atoms. So a state with several holes may lie lower than any here, by some tenths of an eV or more, which would move or add levels on the valence band's side.", "At a charge of 0 and +1 it has moved so far that it is really an interstitial beside a vacancy."], "on DD-RSH-CAM": ["Our DFT code then relaxed the perfect cell and six of the defect's structures in DD-RSH-CAM, on the same lattice. The perfect cell's atoms moved by up to 0.01 Å, which gained 0.00 eV, and the defect's structures were given the same moves beforehand. The valence-band top and the gap of 6.87 eV are DD-RSH-CAM's by our DFT code for the crystal's own cell, whose atoms were relaxed likewise, but on a k-mesh and with its symmetry kept. That hardly changed the gap. DD-RSH-CAM's share of exact exchange falls from 100% at short range to 25% at long range, which is the inverse of the crystal's electronic permittivity, and is half way between at 0.3 Å.", "The study in r²SCAN has these doubts. At a charge of +2 the last hole lies on the host, is repelled by the defect, and is bound by less than the valence-band top moves from r²SCAN to HSE06, so that charge isn't counted. At a charge of +1, but for the move of the valence-band top to HSE06's, holes are bound hardly more deeply than in the perfect crystal, if at all, and may lie on the host. So that charge isn't counted. Whether a charge more positive than 0 is stable isn't known, since that turns on an energy that this method can't give. The hybrid started only from its structures, so a level beside a charge of +1 isn't settled here either.", "A charge of +2 isn't counted, since in r²SCAN the last carrier at +2 lies on the host, and is repelled by the defect.", "At each structure's end our DFT code searched for a lower electronic state, with the net spin free. The atoms were held in that search, so it can miss a state that is lower only once they have moved. For the states that count it found none more than 0.03 eV lower.", "With r²SCAN, VASP also relaxed the states that are stable or nearly so in a larger supercell, of 168 atoms whose images lie 13.2 Å apart, and corrected them likewise. That changed their energies by +0.11 eV at +1, +0.05 eV at 0 and −0.07 eV at −1. One more state was run in that cell, but at a charge of +2, a carrier that was held in the first cell didn't stay localised there by our test, which can be too strict, so its energy is less sure. DD-RSH-CAM wasn't run in that cell, and its energies at those charges are given the same changes. A still larger cell might move a level by up to as much again, either way. Any other charge takes the change of the nearest one that was repeated.", "As the Fermi level rises through the gap, the defect's charge seems to go from +2 to +1, then 0, then −1. (+2/+1) isn't settled, and came out 0.58 eV above the valence-band top and 6.29 eV below the conduction-band bottom. (+1/0) isn't settled, and came out 1.06 eV above the valence-band top and 5.81 eV below the conduction-band bottom. (0/−1) lies 1.12 eV above the valence-band top and 5.76 eV below the conduction-band bottom.", "Counting from the valence-band top, the study from r²SCAN's energies, in HSE06's gap of 5.8 eV, has (+2/+1) at 0.08 eV; (+1/0) at 0.57 eV; (0/−1) at 0.68 eV. That puts (+2/+1) 5.69 eV, (+1/0) 5.20 eV and (0/−1) 5.08 eV below HSE06's conduction-band bottom. Not all of that study's levels are settled.", "At a charge of −1, it has 4 N at 2.10 Å, where Si had 4 N at 1.73 Å. At a charge of 0, with one unpaired electron and 71% of the atoms' spin on one N, it has 4 N at 2.18 to 2.41 Å, where Si had 4 N at 1.73 Å (of which 1 N is now 3.91 Å away), and lies 2.1 Å off the site. At a charge of +1, with two unpaired electrons and 72% of the atoms' spin on one N, it has 4 N at 2.19 to 2.40 Å, where Si had 4 N at 1.73 Å (of which 1 N is now 4.07 Å away), and lies 2.1 Å off the site. At a charge of +2, with three unpaired electrons and 71% of the atoms' spin on two N, it has 4 N at 2.20 to 2.42 Å, where Si had 4 N at 1.73 Å (of which 1 N is now 4.23 Å away), and lies 2.2 Å off the site.", "The defect's own relaxation in DD-RSH-CAM gained 0.15 eV at +3, 0.29 eV at +2, 0.08 eV at +1, 0.03 eV at 0 and 0.01 eV at −1.", "At a charge of 0 the defect can capture an electron from the conduction-band bottom, which frees 5.76 eV. The atoms then rearrange, by 26.1 amu^½ Å in mass-weighted distance, and give 2.41 eV to phonons, so the emission peaks at 3.35 eV. Of that relaxation, 0.35 eV is the correction for the cell's size, mostly for the ions' polarisation beyond it. The motion and its forces are only those within the cell. An atom moves by 1.5 Å or more, even to the nearest copy of the final structure. Any error in DD-RSH-CAM's gap passes into these energies. So this capture's relaxation probably includes a step from one well to another, which one pair of parabolas doesn't describe, and no phonon energy, Huang–Rhys factor, barrier or width is given. This isn't the light of a transition within Er's own d or f shells, which wasn't calculated. This hybrid's light, as it's calculated here, wasn't checked against measurement.", "The search can miss holes that are trapped on separate anions, and the hybrid was given a further start for them only where its notes say so, on one choice of atoms. So a state with several holes may lie lower than any here, by some tenths of an eV or more, which would move or add levels on the valence band's side.", "At a charge of 0, +1 and +2 it has moved so far that it is really an interstitial beside a vacancy."]}, "run_times": ["HSE06 single point, with a search for lower states, in our DFT code (84 atoms): 217 s on 8 vCPUs (AMD EPYC).", "HSE06 relaxation, with a search for lower states, in our DFT code (84 atoms): 79 s on 8 vCPUs (AMD EPYC).", "HSE06 band edges of the host in our DFT code (14 atoms): 9 s on 16 vCPUs (AMD EPYC).", "HSE06 relaxation of the host's own cell in our DFT code (14 atoms): 15 s on 8 vCPUs (AMD EPYC).", "HSE06 band edges of the host in our DFT code (14 atoms): 36 s on 8 vCPUs (Intel Xeon).", "HSE06 relaxation, with a search for lower states, in our DFT code, 4 runs (84 atoms): 18 to 31 s each on one H200.", "HSE06 relaxation, with a search for lower states, in our DFT code (84 atoms): 15 s on one H100.", "DD-RSH-CAM single point, with a search for lower states, in our DFT code (84 atoms): 264 s on 8 vCPUs (AMD EPYC).", "DD-RSH-CAM relaxation, with a search for lower states, in our DFT code (84 atoms): 142 s on 8 vCPUs (AMD EPYC).", "DD-RSH-CAM band edges of the host in our DFT code (14 atoms): 12 s on 16 vCPUs (AMD EPYC).", "DD-RSH-CAM relaxation of the host's own cell in our DFT code (14 atoms): 55 s on 8 vCPUs (Intel Xeon).", "DD-RSH-CAM band edges of the host in our DFT code (14 atoms): 49 s on 8 vCPUs (Intel Xeon).", "DD-RSH-CAM relaxation, with a search for lower states, in our DFT code, 2 runs (84 atoms): 28 to 36 s each on one H100.", "DD-RSH-CAM relaxation, with a search for lower states, in our DFT code, 4 runs (84 atoms): 29 to 46 s each on one H200.", "HSE06 single point, with a search for lower states, in our DFT code (84 atoms): 15 s on one H200.", "DD-RSH-CAM single point, with a search for lower states, in our DFT code (84 atoms): 11 s on one H100.", "HSE06 single point of a reference in our DFT code, 2 runs (2 atoms): 13 to 49 s each on 8 vCPUs (AMD EPYC).", "r²SCAN single point, with a search for lower states, in our DFT code, 5 runs (84 atoms): 31 to 145 s each on 8 vCPUs (AMD EPYC).", "r²SCAN single point of a reference in our DFT code, 2 runs (2 atoms): 3 to 5 s each on 8 vCPUs (AMD EPYC).", "G₀W₀ of the host in our DFT code (14 atoms): 8 s on 16 vCPUs (AMD EPYC).", "G₀W₀ of a doped supercell in our DFT code (84 atoms): 57 s on 16 vCPUs (Intel Xeon)."]}